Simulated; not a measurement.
{"formula": "PNF2", "space_group": "Cmc2_1", "property": "surface energy and band edges", "of": {"face": "(1 0 0)", "termination": "F, with PN at 1.17 Å beneath it as cut"}, "method": {"name": "r²SCAN+rVV10 on a slab, with HSE06 for the band edges that are marked so", "program": "dft", "known_error": "In our tests on ten faces, ionisation energies were on average 0.4 eV off in HSE06 and 0.8 in r²SCAN, and up to 1.1 and 1.7 too low (MgO), and seven faces' affinities 0.3 and 0.4 eV off on average, and up to 0.9 and 1.2; the surface energy is untested."}, "notes": ["Layers, chains or molecules can stay where the learned potential left them, with forces under the limit, so the outer atoms' moves are unsure.", "The cut breaks no bond between nearest neighbours.", "The slab is bare and stoichiometric. A learned potential (PET-OMat) chose its cut and starting positions, from which r²SCAN+rVV10 relaxed it, with its middle held. A reconstruction may have been missed.", "The remaining notes are on the crystal's structure and ground state.", "The gap of a halide in r²SCAN+rVV10 is typically 25 to 35% too narrow, by our tests."], "caution": "Some of these results are doubtful; see the notes after them.", "structure": {"cell": {"a": 8.373, "b": 5.143, "c": 4.907}, "sites": [["P", "4a", 0, 0.144, 0], ["N", "4a", 0, 0.0999, 0.3135], ["F", "8b", 0.1399, 0.3279, 0.9304]], "relaxed_in": "r²SCAN+rVV10", "starting_structure": "a calculated one from the Materials Project", "slab": {"atoms": 40, "thickness_A": 20.9, "surface_cell": {"a": 4.91, "b": 5.14, "gamma": 90.0}}}, "values": {"surface_energy_J_per_m2": 0.11, "ionisation_energy_eV": 7.81, "electron_affinity_eV": 1.28, "ionisation_energy_hse06_eV": 8.56, "electron_affinity_hse06_eV": 0.9, "gap_at_face_eV": 6.54, "tensile_surface_stress_averaged_over_directions_N_per_m": 0.0, "outer_atoms_move_out_from_slab_middle_A": {"F": 0.0}}, "ground_state": {"method": "r²SCAN+rVV10", "program": "dft", "energy_above_hull_meV_per_atom": 0, "magnetic_order": "none"}, "notes_on_the_results": {"notes": ["The gap is wider than any in our tests, so the band edges may be off by more than in those."]}, "run_times": {"this_property": ["The learned potential PET-OMat, first guess at the structure, which DFT may not use (8 atoms): 10 s on 4 vCPUs (AMD EPYC).", "The learned potential PET-OMat, screening and relaxations of candidate slabs, 3 runs (at most 128 atoms): from 60 s (1 face) to 4.8 min (12 faces) on 16 vCPUs, summing to 7.1 min.", "r²SCAN+rVV10 relaxation in a fixed cell, 6 runs (cell with vacuum): from 9 s (24 atoms, 16 k-points, 6 steps) to 22 s (56 atoms, 8 k-points, 6 steps) on 16 vCPUs (AMD EPYC), summing to 86 s.", "r²SCAN+rVV10 single point, 7 runs: from 12 s (8 atoms, 120 k-points) to 31 s (24 atoms, 20 k-points, cell with vacuum) on 4 vCPUs (Intel Xeon), summing to 2.2 min.", "r²SCAN+rVV10 single point, 5 runs (cell with vacuum): from 7 s (24 atoms, 25 k-points) to 24 s (40 atoms, 20 k-points) on 16 vCPUs, summing to 76 s.", "r²SCAN+rVV10 single point with band energies, 3 runs (cell with vacuum): from 24 s (40 atoms, 25 k-points, bands at 28 k-points) to 69 s (56 atoms, 15 k-points, bands at 22 k-points) on 16 vCPUs, summing to 2.0 min.", "r²SCAN+rVV10 single point with band energies, 2 runs (8 atoms, bands at 1 k-point): 11 s (64 k-points) and 11 s (105 k-points) on 4 vCPUs (Intel Xeon).", "HSE06 single point with band energies (8 atoms, 64 k-points, bands at 2 k-points): 7 s on 16 vCPUs (Intel Xeon 6975P-C).", "HSE06 single point, 3 runs (cell with vacuum): from 14 s (24 atoms, 9 k-points) to 34 s (40 atoms, 6 k-points) on 16 vCPUs, summing to 74 s.", "Together these used 3.7 vCPU-hours.", "These runs were for 3 cuts of its faces together."]}}